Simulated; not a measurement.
{"subject": "A step of wet etching: the Sn–N bond of SnF₃–NHSn(OH)₃, attacked in water by H₃O⁺ (hydrolysis), with 3 further water molecules", "context": "The cluster is a free molecule that stands for one site of the oxidised surface of a nitride of Sn, with no lattice to hold it. A metal starts with at most four neighbours here, fewer than it has in many solids, and so may react far more easily than its film. Its levels include its uptake of water, which is taken to be fast, so they aren't like for like with a nonmetal's. It can take up only the case's own few waters, which it shares with any second metal, so it may still have too few. The etchant is met in acid baths. Clusters and etchants are crossed systematically, so this needn't be a workable etch, and one step's rate isn't a film's etch rate.", "cluster_smiles": "[OH][Sn]([OH])([OH])[NH:2][Sn:1]([F])([F])[F]", "etchant_smiles": "[OH3+:3]", "numbered_atoms": "1 is the centre, 2 leaves it, and 3 or an atom like it attacks. Protons on N, O, S and halogens are free to move, so the names are of the starting forms.", "total_charge": 1, "method": {"search": "A learned potential (OrbMol-v2), with a correction for the solvent that we fitted to DFT, searched at random for the complexes, intermediates and saddles, with protons passing directly or by way of the other molecules. It kept only paths on which the named etchant breaks the named bond, though a water may bind the centre too, and which leave the cluster's other bonds whole. So an attack by another of the molecules, on another bond or on a capping group may be faster. It also left out structures with a further bridge to a metal, which can be much lower. Most of that search ran on a quicker network that we taught to copy the potential, which then refined the lowest. A second search tried more of the waters on each metal, and other ways of sharing them and their protons, at the minima and saddles of the likelier paths, and a third did so again at those that then seemed to decide the barrier. DFT converged those that seemed clearly lower, and ωB97M-V chose among them. B3LYP-D4 binds each of a metal's ligands about 10 kJ/mol more weakly than ωB97M-V. That, and its liking for H₃O⁺, were then allowed for in choosing those forms, the paths and the side wells. All structures are closed shells, so no path by way of radicals, or of the solid's own electrons and holes, was searched.", "structures_and_vibrations": "B3LYP-D4 in PySCF, in a C-PCM continuum of water with SMD's radii (but at least 2 Å for metals), then converged the lowest candidates, followed each saddle downhill to both its ends by relaxations in short steps, and gave the vibrations, by differences of its forces. Its basis is def2-SVP on H to F, and def2-TZVP on heavier atoms without the main groups' f functions, with diffuse functions on N, chalcogens and halogens. Every structure, vibration and energy here is from DFT or beyond. ", "energies": "Final energies are single points by PySCF, in the def2-TZVPD basis with density fitting, in SMD's continuum of water at 25 °C, with SMD18's radii for Br and I and at least 2 Å for each metal. Elements past Kr have def2's scalar-relativistic core potentials, and there is no other relativity, no spin–orbit coupling and no counterpoise correction. The second continuum is C-PCM, with 1.2 times the van der Waals radii (1.32 Å for H, and at least 2.4 Å for metals) and no surface tensions. The values in a vacuum are on the same structures. There most ions with two or more negative charges don't bind their last electrons, which only the basis holds in. CCSD(T) is a composite estimate of its basis limit in a vacuum, with ωB97M-V's solvation energy added: Hartree–Fock in quadruple zeta, MP2's correlation extrapolated from triple and quadruple zeta (both by PySCF), and Psi4's DLPNO-CCSD(T) less its local MP2 in triple zeta, with its normal cut-offs, but for a tight one on pairs and looser ones on triples. The bases are jun-cc-pV(n+d)Z for H, B to F and Al to Cl, cc-pwCVnZ for the d block, and aug-cc-pwCVnZ less its highest diffuse shell for the heavier p block, with core potentials from Cu on. The d block's outer cores and the heavier p block's d shells are correlated, and other cores are frozen. On 14 small reactions of ours, the local approximation was 0.014 eV (0.6% of their mean size) from canonical CCSD(T) on average, and at most 0.04 eV (3%), and bound every complex a little too weakly.", "charges_and_bond_orders": "Charges, Wiberg's bond orders (both in intrinsic atomic orbitals) and frontier levels are ωB97M-V's in SMD. Atoms are numbered by their lines in that point's own structure, and angles are in degrees.", "free_energies": "A free energy adds to each method's energy the zero-point and thermal terms of a rigid rotor and harmonic oscillator, with Grimme's free-rotor entropy for soft modes, at 1 mol/L. Each state is the lowest arrangement that was found for it, with no symmetry number or entropy of conformers, so values are for one bond. Changes of conformer and of hydrogen bonds, the moves of protons away from an intermediate's centre or within the reactants' and products' complexes, and a metal's uptake of water are all taken to be fast.", "barriers_and_rates": "The barrier is the largest rise in free energy along the path, from the separate reactants, their complex, or any intermediate that is reached before that rise's top. B3LYP-D4, with estimated thermal terms, judges which minima off the path are so reached. But where such a minimum seemed deep enough to raise the barrier, and its way in lay within about 30 kJ/mol of that top, ωB97M-V at 25 °C settles it for all methods. Every method's barrier is along the path that is lowest by ωB97M-V, which needn't be its own lowest. Rates are Eyring's, with no tunnelling or recrossing. The continuum is that of pure water at 25 °C at every temperature, which is a rough stand-in for a hot or concentrated bath, and its own entropy is counted in the energy. Bringing molecules together costs a gas's entropy here, so a barrier from the separate reactants probably grows too fast with temperature, by roughly 15 kJ/mol in 100 K, and these rates give no reliable activation energy."}, "known_errors": "These calculations missed their check against measurements, in every method. On 31 measured rates of molecules in water, ωB97M-V's barriers are 13 kJ/mol (17%) off on average, which is over a hundredfold in rate. It orders 49 of 53 clearly different pairs of molecules' rates rightly, but its differences are about as far off as the measured ones are large. Against 19 etch rates of Si, Ge and their compounds, each taken as one site's barrier, it's 27 kJ/mol (30%) off, and orders only 16 of 21 clear pairs rightly, so it doesn't predict selectivities. Its 22 activation energies are 30 kJ/mol (51%) too low on average. No molecule tested an oxidation, fluoride's attack on Si, or any bond of Si or Ge but Si–O, and nothing tested HfO₂, ZrO₂, a low-k film or any III–V compound but AlN. For metals, ωB97M-V's barriers are 15 kJ/mol (29%) too low on average for eight exchanges on dissolved Al and Ga. Against nine etch rates of metals' oxides they are 44 (54%) too low, and order only 8 of 14 clear pairs rightly. Water's own path also runs in such a bath, so a barrier above water's doesn't mean that this etchant slows the step. In our own tests, three new searches in place of the one, with an earlier and less thorough way of following them up, moved 102 barriers by 4 kJ/mol (6%) on average, 13 of them by over 10, and by at most 26. Converging and vibrating the structures again in a triple-zeta basis on every atom moved 21 smaller cases' barriers by 1.2 kJ/mol (1.4%) on average, and by at most 4. The forces leave out the grid's response. Adding it, on a finer grid, moved 34 structures' free energies by 0.3 kJ/mol on average (0.4% of a typical barrier), and by at most 3.", "separate_reactants": {"about": "The zero of every level is the cluster alone at 1 mol/L, and the etchant together with its waters at 1 mol/L, each in the continuum. Its metal has taken up no more water there, so the other levels include any that it then binds.", "cluster": {"centre": "Sn6", "centre's_charge": 2.15, "centre's_neighbours": [{"atoms": "Sn6–N5", "group": "NH(Sn), which leaves", "length_ang": 1.978, "bond_order": 0.9, "charge": -1.14, "hydrogen_bonds_accepted": 0}, {"atoms": "Sn6–F7", "group": "F", "length_ang": 1.948, "bond_order": 0.57, "charge": -0.62, "hydrogen_bonds_accepted": 0, "angle_from_the_leaving_atom": 121}, {"atoms": "Sn6–F8", "group": "F", "length_ang": 1.943, "bond_order": 0.58, "charge": -0.61, "hydrogen_bonds_accepted": 0, "angle_from_the_leaving_atom": 115}, {"atoms": "Sn6–F9", "group": "F", "length_ang": 1.943, "bond_order": 0.58, "charge": -0.62, "hydrogen_bonds_accepted": 0, "angle_from_the_leaving_atom": 114}], "highest_filled_eV": -10.804, "lowest_empty_eV": -0.863}, "etchant_with_its_waters": {"molecules": "H₃O⁺ + 3 H₂O", "highest_filled_eV": -12.24, "imaginary_modes_counted_as_real_per_cm": ["30i"]}}, "mechanism": "hydrolysis, in which the metal's uptake of water isn't counted as a step of its own", "lowest_path_found": [{"point": "the reactants' complex", "molecules": "Sn₂H₁₃NO₇F₃⁺", "free_energy_at_25_C_kJ_per_mol": {"ωB97M-V": -173.8, "PBE0-D3(BJ)": -157.0, "r²SCAN-D4": -188.0, "LC-ωPBE-D3(BJ)": -170.4, "ωB97M-V in C-PCM": -179.9}, "energy_without_thermal_terms_by_ωB97M-V_kJ_per_mol": -266.3, "centre": "Sn6", "centre's_charge": 2.08, "centre's_neighbours": [{"atoms": "Sn6–N5", "group": "NH₂(Sn), which leaves", "length_ang": 2.152, "bond_order": 0.52, "charge": -0.95, "hydrogen_bonds_accepted": 0}, {"atoms": "Sn6–F7", "group": "F", "length_ang": 1.982, "bond_order": 0.51, "charge": -0.66, "hydrogen_bonds_accepted": 0, "angle_from_the_leaving_atom": 174}, {"atoms": "Sn6–F8", "group": "F", "length_ang": 1.99, "bond_order": 0.49, "charge": -0.66, "hydrogen_bonds_accepted": 0, "angle_from_the_leaving_atom": 93}, {"atoms": "Sn6–F9", "group": "F", "length_ang": 1.99, "bond_order": 0.49, "charge": -0.67, "hydrogen_bonds_accepted": 0, "angle_from_the_leaving_atom": 91}, {"atoms": "Sn6–O10", "group": "OH₂", "length_ang": 2.154, "bond_order": 0.38, "charge": -0.73, "hydrogen_bonds_accepted": 0, "angle_from_the_leaving_atom": 88}, {"atoms": "Sn6–O13", "group": "OH₂", "length_ang": 2.157, "bond_order": 0.38, "charge": -0.73, "hydrogen_bonds_accepted": 0, "angle_from_the_leaving_atom": 92}], "imaginary_modes_counted_as_real_per_cm": ["29i"]}, {"point": "saddle 1", "what": "Between the two ends of its descents, Sn6–N5 breaks and H20 moves from O10 to O1.", "unstable_mode_per_cm": "111i", "that_mode_mostly_changes": ["N5–Sn6"], "free_energy_at_25_C_kJ_per_mol": {"ωB97M-V": -84.3, "PBE0-D3(BJ)": -68.2, "r²SCAN-D4": -95.7, "LC-ωPBE-D3(BJ)": -75.5, "ωB97M-V in C-PCM": -83.2}, "energy_without_thermal_terms_by_ωB97M-V_kJ_per_mol": -175.4, "centre": "Sn6", "centre's_charge": 2.09, "centre's_neighbours": [{"atoms": "Sn6–N5", "group": "NH₂(Sn), which leaves", "length_ang": 3.246, "bond_order": 0.05, "charge": -0.97, "hydrogen_bonds_accepted": 1}, {"atoms": "Sn6–F7", "group": "F", "length_ang": 2.006, "bond_order": 0.48, "charge": -0.68, "hydrogen_bonds_accepted": 0, "angle_from_the_leaving_atom": 95}, {"atoms": "Sn6–F8", "group": "F", "length_ang": 2.051, "bond_order": 0.4, "charge": -0.63, "hydrogen_bonds_accepted": 1, "angle_from_the_leaving_atom": 87}, {"atoms": "Sn6–F9", "group": "F", "length_ang": 1.966, "bond_order": 0.54, "charge": -0.65, "hydrogen_bonds_accepted": 0, "angle_from_the_leaving_atom": 170}, {"atoms": "Sn6–O10", "group": "OH", "length_ang": 2.008, "bond_order": 0.6, "charge": -0.85, "hydrogen_bonds_accepted": 1, "angle_from_the_leaving_atom": 76}, {"atoms": "Sn6–O11", "group": "OH", "length_ang": 1.979, "bond_order": 0.69, "charge": -0.93, "hydrogen_bonds_accepted": 0, "angle_from_the_leaving_atom": 63}], "other_changing_bonds": [{"atoms": "O1–H20", "length_ang": 1.03, "bond_order": 0.64}, {"atoms": "O10–H20", "length_ang": 1.518, "bond_order": 0.19}]}, {"point": "the products' complex", "molecules": "SnH₅O₃F₃ + SnH₈NO₄⁺", "free_energy_at_25_C_kJ_per_mol": {"ωB97M-V": -180.5, "PBE0-D3(BJ)": -170.2, "r²SCAN-D4": -198.1, "LC-ωPBE-D3(BJ)": -182.1, "ωB97M-V in C-PCM": -187.1}, "energy_without_thermal_terms_by_ωB97M-V_kJ_per_mol": -275.5, "centre": "Sn6", "centre's_charge": 2.11, "centre's_neighbours": [{"atoms": "Sn6–N5", "group": "NH₃(Sn), which leaves", "length_ang": 6.136, "bond_order": 0, "charge": -0.78, "hydrogen_bonds_accepted": 0}, {"atoms": "Sn6–F7", "group": "F", "length_ang": 1.99, "bond_order": 0.49, "charge": -0.67, "hydrogen_bonds_accepted": 0}, {"atoms": "Sn6–F8", "group": "F", "length_ang": 1.986, "bond_order": 0.49, "charge": -0.67, "hydrogen_bonds_accepted": 0}, {"atoms": "Sn6–F9", "group": "F", "length_ang": 1.99, "bond_order": 0.49, "charge": -0.67, "hydrogen_bonds_accepted": 0}, {"atoms": "Sn6–O10", "group": "OH₂", "length_ang": 2.15, "bond_order": 0.37, "charge": -0.72, "hydrogen_bonds_accepted": 0}, {"atoms": "Sn6–O12", "group": "OH₂", "length_ang": 2.151, "bond_order": 0.37, "charge": -0.72, "hydrogen_bonds_accepted": 0}, {"atoms": "Sn6–O13", "group": "OH", "length_ang": 2.024, "bond_order": 0.55, "charge": -0.86, "hydrogen_bonds_accepted": 1}]}], "barrier": {"at_25_C_kJ_per_mol": {"ωB97M-V": 89.5, "PBE0-D3(BJ)": 88.8, "r²SCAN-D4": 92.3, "LC-ωPBE-D3(BJ)": 94.9, "ωB97M-V in C-PCM": 96.7}, "range_over_the_methods_kJ_per_mol": 7.9, "that_range_as_percent_of_ωB97M-V's_barrier": 9, "by_ωB97M-V_it_runs": "from the reactants' complex to saddle 1", "its_parts_by_ωB97M-V_kJ_per_mol": {"energy_in_a_vacuum": 148.6, "the_continuum": -57.7, "zero_point_energy": -1.7, "thermal_enthalpy": -0.4, "minus_T_times_entropy": 0.7}, "the_same_rise_by_the_structures'_B3LYP-D4_kJ_per_mol": 90.0}, "rates": [{"celsius": 25, "barrier_by_ωB97M-V_kJ_per_mol": 89.5, "log10_of_the_rate_per_second_with_1_mol_per_L_of_etchant": {"ωB97M-V": -2.9, "PBE0-D3(BJ)": -2.8, "r²SCAN-D4": -3.4, "LC-ωPBE-D3(BJ)": -3.8, "ωB97M-V in C-PCM": -4.2}}, {"celsius": 80, "barrier_by_ωB97M-V_kJ_per_mol": 89.7, "log10_of_the_rate_per_second_with_1_mol_per_L_of_etchant": {"ωB97M-V": -0.4, "PBE0-D3(BJ)": -0.3, "r²SCAN-D4": -0.8, "LC-ωPBE-D3(BJ)": -1.2, "ωB97M-V in C-PCM": -1.5}}, {"celsius": 160, "barrier_by_ωB97M-V_kJ_per_mol": 90.2, "log10_of_the_rate_per_second_with_1_mol_per_L_of_etchant": {"ωB97M-V": 2.1, "PBE0-D3(BJ)": 2.2, "r²SCAN-D4": 1.7, "LC-ωPBE-D3(BJ)": 1.4, "ωB97M-V in C-PCM": 1.2}}], "net_reaction": {"about": "That bond's reaction with the neutral reagent, between separate molecules in the continuum with no explicit water, each at 1 mol/L but for water, which is pure. Against eight measured equilibria, ωB97M-V's net reactions are 28 kJ/mol (109%) too favourable for the four in which HF replaces a borate's OH, and 6 (47%) off on average for the rest.", "smiles": "O + [OH][Sn]([OH])([OH])[NH][Sn]([F])([F])[F] >> [NH2][Sn]([OH])([OH])[OH] + [OH][Sn]([F])([F])[F]", "free_energy_at_25_C_kJ_per_mol": {"ωB97M-V": -7.0, "PBE0-D3(BJ)": -6.3, "r²SCAN-D4": -12.0, "LC-ωPBE-D3(BJ)": -3.6, "CCSD(T)": -4.6, "ωB97M-V in C-PCM": -8.9}, "energy_without_thermal_terms_by_ωB97M-V_kJ_per_mol": 14.8}, "starts_in_the_search": 12859, "series": ["MF₃–NHM(OH)₃, in which what changes is the element M", "SnF₃–NHSn(OH)₃ with each etchant"], "structures_ang": {"the separate cluster": ["O 1.483 -2.044 1.238", "Sn 0.034 -0.720 0.980", "O -0.537 -0.207 2.809", "O -1.478 -1.328 -0.150", "N 0.792 0.817 -0.112", "Sn 0.210 1.425 -1.902", "F 0.390 0.282 -3.469", "F 1.083 3.043 -2.533", "F -1.678 1.873 -1.998", "H 1.307 -2.628 1.995", "H -1.299 0.397 2.785", "H -2.107 -1.884 0.339", "H 1.798 0.973 0.018"], "the reactants' complex": ["O -1.600 1.326 0.232", "Sn -1.048 -0.640 0.230", "O -1.700 -1.228 2.028", "O -3.060 -1.198 -0.576", "N 0.978 -0.274 0.949", "Sn 2.234 1.331 0.256", "F 3.291 2.801 -0.551", "F 2.551 2.013 2.098", "F 3.830 0.143 0.267", "O 1.783 0.706 -1.756", "O -0.555 -2.822 -0.049", "O -0.467 -0.449 -1.709", "O 0.540 2.651 0.060", "H -2.119 1.557 1.020", "H -2.650 -1.059 2.138", "H -3.357 -2.108 -0.392", "H -0.517 -1.272 -2.220", "H 0.245 -3.026 -0.566", "H 1.515 -1.138 0.801", "H 1.818 1.414 -2.423", "H -0.493 -3.338 0.775", "H 0.914 -0.169 1.969", "H 0.869 0.224 -1.850", "H -3.166 -1.065 -1.536", "H -0.391 2.193 0.159", "H 0.555 3.428 0.646"], "saddle 1": ["O -1.662 0.261 0.966", "Sn 0.460 0.604 1.066", "O 0.407 0.418 3.037", "O 0.144 2.807 1.368", "N 0.573 0.779 -0.958", "Sn -1.018 -1.679 -2.359", "F -1.625 -0.607 -3.942", "F -0.619 -2.747 -0.654", "F -1.688 -3.336 -3.178", "O -2.415 -0.775 -1.235", "O 0.910 -1.497 -2.764", "O 2.652 0.974 1.261", "O 0.870 -1.522 1.009", "H -2.056 -0.198 1.728", "H 0.672 1.235 3.491", "H -0.141 3.313 0.586", "H 3.067 0.600 2.060", "H -2.903 -0.115 -1.758", "H 1.448 1.249 -1.210", "H -2.011 -0.180 0.102", "H 1.188 -0.747 -2.196", "H -0.183 1.391 -1.283", "H 3.227 0.732 0.512", "H -0.450 3.065 2.096", "H 0.860 -1.969 1.874", "H 0.293 -2.059 0.382"], "the products' complex": ["O -1.028 -0.878 1.300", "Sn -1.819 -0.090 -0.358", "O -0.724 1.438 -1.054", "O -3.428 -0.864 -1.202", "N -3.105 1.344 0.694", "Sn 2.862 -0.021 0.253", "F 4.129 -1.544 0.438", "F 3.579 0.812 1.906", "F 4.085 1.066 -0.878", "O 1.516 -1.120 1.520", "O -0.527 -1.396 -1.491", "O 1.462 1.611 0.314", "O 1.909 -0.806 -1.352", "H -1.410 -0.542 2.129", "H -0.448 1.306 -1.978", "H -3.201 -1.557 -1.844", "H -2.558 1.976 1.292", "H -3.797 0.875 1.289", "H -3.620 1.926 0.023", "H 1.697 -2.074 1.577", "H -0.633 -2.350 -1.332", "H 0.490 -1.169 -1.425", "H 1.231 1.950 1.195", "H 0.605 1.553 -0.236", "H 0.504 -1.008 1.410", "H 2.229 -0.438 -2.191"]}, "run_times": ["search by a learned potential (OrbMol-v2) plus a model of solvation (26 atoms): 875 s on 32 vCPUs (AMD EPYC).", "convergence of saddles, with the descents to their ends, by B3LYP-D4 in C-PCM water, in PySCF, 2 runs (26 atoms): 577 to 919 s each on 16 vCPUs (AMD EPYC).", "relaxation of the lowest candidates by B3LYP-D4 in C-PCM water, in PySCF, 2 runs (26 atoms): 648 to 856 s each on 16 vCPUs (AMD EPYC).", "search by a learned potential (OrbMol-v2) plus a model of solvation, 5 runs (13 to 26 atoms): 116 to 910 s each on 16 vCPUs (AMD EPYC, Intel Xeon).", "vibrations by B3LYP-D4 in C-PCM water, in PySCF, 4 runs (26 atoms): 594 to 1,094 s each on 32 vCPUs (AMD EPYC, Intel Xeon).", "def2-TZVPD single points in PySCF, in four functionals in SMD water, and in ωB97M-V also in C-PCM and a vacuum, 4 runs (26 atoms): 570 to 852 s each on 8 vCPUs (AMD EPYC, Intel Xeon).", "relaxation of the lowest candidates by B3LYP-D4 in C-PCM water, in PySCF (13 atoms): 310 s on 8 vCPUs (AMD EPYC).", "vibrations by B3LYP-D4 in C-PCM water, in PySCF (13 atoms): 198 s on 16 vCPUs (Intel Xeon).", "relaxation of the lowest candidates by B3LYP-D4 in C-PCM water, in PySCF, 4 runs (3 to 13 atoms): 17 to 120 s each on 4 vCPUs (AMD EPYC).", "vibrations by B3LYP-D4 in C-PCM water, in PySCF, 4 runs (3 to 13 atoms): 7 to 149 s each on 4 vCPUs (AMD EPYC, Intel Xeon).", "search by a learned potential (OrbMol-v2) plus a model of solvation, 3 runs (3 to 10 atoms): 10 to 267 s each on 4 vCPUs (AMD EPYC).", "def2-TZVPD single points in PySCF, in four functionals in SMD water, and in ωB97M-V also in C-PCM and a vacuum, 5 runs (3 to 13 atoms): 18 to 374 s each on 4 vCPUs (AMD EPYC, Intel Xeon)."]}